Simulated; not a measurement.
{"formula": "CsAlH5As3O12", "space_group": "Cc", "property": "orbital make-up of the electronic states", "method": {"name": "r²SCAN, with Löwdin's projections of the states", "program": "our DFT code", "known_error": "In our tests on 61 crystals, our DFT code and VASP agreed within 0.05 eV on a centre and 1 point on a share nine times in ten, but another choice of orbitals often changes a share by 10 to 60% of itself, and typically moves a centre by 0.1 eV, or by 0.3 for an early metal's d and 0.7 for a metal's p."}, "notes": ["Our DFT code projects the states on free atoms' orbitals, made orthogonal by Löwdin's method, and our own script averages over energy, so counts and shares are approximate.", "A shell's centre is the mean energy of the middle 80% of its filled states, over all its element's atoms, and its marks are the means around their 10% and 90% points. Its count includes its share of the bonds, so a formally empty shell has one too.", "What a shell has below the lowest energy that is counted, as in the 2s bands of N, O and F, is left out, so its count can be short.", "Energies are from the valence-band top, and states are counted down to −12 eV, or −17 for Cs 5p and As 4s. A shell may have gaps between its marks, so its centre is a mean and needn't be a level. Weight in a distant band can pull a mark far out, and the centre too.", "The shares of the highest filled and the lowest empty state are means over any states that are degenerate with them. Those within 0.3 eV can differ, since a flatter band nearby can outweigh that state.", "The empty d shell of Cs isn't projected on, so the other atoms' shares take in part of that weight.", "These states are calculated without spin–orbit coupling, which would split Cs 5p.", "The remaining notes are on the crystal's structure and ground state.", "The gap in r²SCAN is typically 20 to 30% too narrow, by our tests."], "caution": "Some of these results are doubtful; see the notes after them.", "structure": {"cell": {"a": 4.633, "b": 14.842, "c": 15.076, "beta": 93.42}, "sites": [["Cs", "4a", -0.006, 0.019, -0.007], ["Al", "4a", 0.0327, 0.1392, 0.2525], ["H", "4a", 0.1899, 0.3546, 0.2969], ["H", "4a", 0.2024, 0.337, 0.0961], ["H", "4a", 0.1877, 0.0962, 0.6685], ["H", "4a", 0.3137, 0.2162, 0.5022], ["H", "4a", 0.3775, 0.1961, 0.949], ["As", "4a", 0.0119, 0.2806, 0.6315], ["As", "4a", 0.0259, 0.4932, 0.2434], ["As", "4a", 0.0648, 0.2938, 0.8801], ["O", "4a", 0.1199, 0.2961, 0.5285], ["O", "4a", 0.1748, 0.4167, 0.3188], ["O", "4a", 0.2137, 0.1899, 0.902], ["O", "4a", 0.2479, 0.1457, 0.1499], ["O", "4a", 0.2777, 0.2284, 0.3111], ["O", "4a", 0.2809, 0.0471, 0.3004], ["O", "4a", 0.2854, 0.2691, 0.7082], ["O", "4a", 0.2875, 0.4508, 0.6957], ["O", "4a", 0.3157, 0.3692, 0.8559], ["O", "4a", 0.375, 0.3298, 0.1358], ["O", "4a", 0.3651, 0.0648, 0.6543], ["O", "4a", 0.4518, 0.168, 0.4811]], "relaxed_in": "r²SCAN", "starting_structure": "a measured one from the Crystallography Open Database"}, "values": {"filled_shells": {"Cs 5p": {"electrons_per_atom": 6.0, "centre_eV": -5.5, "lower_mark_eV": -5.8, "upper_mark_eV": -4.3}, "Al 3p": {"electrons_per_atom": 0.7, "centre_eV": -4.26, "lower_mark_eV": -7.8, "upper_mark_eV": -2.1}, "H 1s": {"electrons_per_atom": 0.3, "centre_eV": -6.63, "lower_mark_eV": -9.2, "upper_mark_eV": -3.8}, "As 4s": {"electrons_per_atom": 0.6, "centre_eV": -8.94, "lower_mark_eV": -9.6, "upper_mark_eV": -6.2}, "As 4p": {"electrons_per_atom": 1.2, "centre_eV": -4.84, "lower_mark_eV": -7.2, "upper_mark_eV": -2.8}, "O 2p": {"electrons_per_atom": 5.0, "centre_eV": -2.6, "lower_mark_eV": -6.7, "upper_mark_eV": -0.5}}, "shares_within_0.3_eV_of_the_valence_band_top_percent": {"O 2p": 98, "As 4p": 1, "the rest": 1}, "shares_within_0.3_eV_of_the_conduction_band_bottom_percent": {"As 4s": 23, "O 2p": 21, "H 1s": 9, "the rest": 46}, "shares_of_the_highest_filled_state_percent": {"O 2p": 98, "As 4p": 1, "the rest": 1}, "shares_of_the_lowest_empty_state_percent": {"As 4s": 22, "O 2p": 19, "H 1s": 9, "the rest": 50}}, "ground_state": {"method": "r²SCAN", "program": "our DFT code", "energy_above_hull_meV_per_atom": 0, "magnetic_order": "none"}, "notes_on_the_results": {"notes": ["The highest energy at which Cs 5p holds most of the states is −5.41 eV, with no empty range between that and the next filled states.", "The rest of the states lies in shells that aren't named, such as most elements' outer s, or in no orbital, as between the atoms. At the conduction-band bottom it is so large that the named shells are a poor description. Most metals' empty p shells aren't projected on, so their neighbours' counts and shares take in part of that weight."]}, "run_times": {"this_property": ["Our DFT code, r²SCAN single point with density of states (44 atoms, 108 k-points, 676-point k-mesh for the density of states): 5.5 min on 16 vCPUs (AMD EPYC)."]}}